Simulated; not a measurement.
{"series": "Guests put into the same voids of amorphous Hf₄₁Si₁₁N₄₈, in which only the guest changes", "guest": "B", "host": "amorphous Hf₄₁Si₁₁N₄₈", "what": "One extra B atom, put in turn into each cell's roomiest void and the roomiest that lies 4.5 Å or more from that, and the lowest way that was found out of the place in which it comes to rest. That can be the site of a host atom, which it has pushed away. These are single hops, often uphill or with neighbours moving too, and not a path across the film.", "method": "Plane-wave PAW DFT in our DFT code, in neutral cells at the host's own lattice, with a Gaussian smearing of 0.1 eV and no vibrational terms. r²SCAN relaxed the atoms to about 0.025 eV/Å, and ran climbing-image elastic bands to 0.06, at the one k-point (¼, ¼, ¼) and without the program's default test that a top has only one unstable direction. Its energies are single points with a search for lower electronic states, on a shifted 2×2×2 mesh, with a smooth cutoff centred on 510 eV, and are extrapolated to no smearing. PBEsol and RPBE have the same structures, scaled to the host's volume in that functional, with no relaxation or search of their own, so a very low barrier can come out negative. They start from r²SCAN's state, or for a foreign guest from V to Ni afresh, with a moment on it.", "search": "The learned potential PET-MAD-S 1.6 let the guest fall, up to six times, to any lower state that it found within 2 Å or behind a barrier under 0.3 eV. It then pulled it in up to 16 directions until it rested in a well 2 Å or more away, and relaxed up to six of those paths. r²SCAN ran up to four of the lowest. From r²SCAN's start, another learned potential then made bands to up to 32 points around the guest, and r²SCAN ran up to three of the lowest. Where r²SCAN met a lower start, both searches proposed again from there, for up to six rounds in all. r²SCAN's lowest band from the last start that moves the guest 1.8 Å or more is given, with any that ends in a well preferred.", "definitions": "The solution energy is the cell's with the guest, less the host's and that of an atom of the guest's element. Where the host relaxed to a lower state once the guest was taken out, that state is the reference (host_settled_by_eV). The barrier is the path's top over its start, and the top over the element is the sum of those two. Any settling of the glass along the path counts in its top and end. An element's reference is its crystal, relaxed in each functional: α-rhombohedral B. A rate is (kT/h) exp(−barrier/kT), with that prefactor assumed, for a guest that is already at the start. It ignores the hop back, and so is no rate of diffusion. Neighbours lie within 0.45 Å of the sum of the two covalent radii. Charges and volumes are Bader's, and are null where the program warned of unstable basins at or beside the guest, and for Be, whose charges proved erratic. Moments are Hirshfeld's, and in a host that is otherwise no magnet a small one on the cell alone may be an artefact. atoms_near lists those within 3.6 Å of the guest, by their x, y and z from it in Å. band is at the one k-point, and gives each image's distance of the guest from its start in Å, and its energy in eV. Of the other bands, an unfinished one was usually stopped as too high, so its top is no saddle, and one to no well ends under 0.05 eV below its top. band's_warnings are the program's own codes. estimated_change_at_a_relaxed_volume_eV comes from the pressures and the bulk modulus, and isn't included in any value.", "lab_check": "This missed its check. It rests on three loose measurements of Cu's activation energy, with a mark of 25% on average. The last probably includes the energy of solution, and our mean top over the element is 58% under it. We found no value that we could use for amorphous Ta–N, Ta–Si–N, Ti–Si–N, W–N or a carbide. In 32 scored cases in metallic glasses the same barrier was on average 53% off, and too low in all. So these single hops' barriers and rates shouldn't be taken for those of long-range diffusion. No solution energy was checked.", "known_errors": "Sites differ, so in nitrides and carbides a case's mean solution energy has a standard error of about 0.24 eV (34% of its typical size), and its mean barrier one of 0.23 eV (18%). In other hosts those are 0.16 eV (26%) and 0.18 eV (16%). A missed path leaves a barrier too high, and a missed site leaves a solution energy too high and usually its barrier too low. A settling of the glass that no run exposed counts as binding, and leaves a solution energy too low. The later rounds of the search lowered the first round's top by over 0.1 eV in 161 of 791 voids. In 5% of hops the motion across the top is chiefly the host's, so the barrier of the guest's own step may differ. In 15 cases, a search twice as hard from another seed moved 90 solution energies by a mean of 0.24 eV (31% of their mean size): 22 down and 14 up by over 0.1 eV, and at worst by 2.0. It moved 88 barriers by a mean of 0.29 eV (22% of their mean size): 22 down and 24 up by over 0.1 eV, and at worst by 2.5. It moved those 15 cases' mean barriers by a mean of 0.16 eV (12% of their mean size). Going from the one k-point to the mesh moved 1309 barriers of voids and vacancies by a mean of 0.05 eV (5% of their mean size), and a 3×3×3 mesh then moved 16 voids' barriers by a mean of 0.02 eV (1% of their mean size). VASP's r²SCAN, on the same structures, differed from 23 barriers by a mean of 0.005 eV (0.5% of their mean size). The test of a top's order left 13 voids' barriers unchanged, 12 of them in metallic glasses. Three more, in trial cells of nitrides, gave no comparison, as the repeat found a lower start. No larger cell was tried.", "the_host": {"cells": "3 periodic cells with no surface, chosen from four or five for a low energy and no strong Bragg peak, though so small a cell can be partly ordered or demixed. Learned potentials quenched them from the melt (NEP89, under 1 GPa, at about 600 K/ps; PET-MAD-S 1.6 at about 300 K/ps), with springs to keep hot anions from pairing. The learned PET-MAD-S 1.6 annealed each briefly and kept whichever of 430 or more local disturbances, swaps of unlike atoms among them, lowered it, and r²SCAN relaxed it to about zero stress. Such a glass can still settle further, and a deposited film can be more porous, less pure or crystalline.", "atoms_in_a_cell": {"Hf": 46, "N": 54, "Si": 12}, "in_r²SCAN_without_spin": {"density_g_cm3": 9.89, "one_cell's_rough_bulk_modulus_GPa": 170, "states_at_the_Fermi_level_per_eV_and_atom": 0.15, "mean_Bader_charges_e": {"Hf": 2.19, "N": -1.85, "Si": -0.09}}}, "over_the_voids": {"solution_energy_eV": {"count": 6, "mean": {"r²SCAN": 0.56, "PBEsol": 0.51, "RPBE": 0.57}, "r²SCAN's_range": [0.38, 0.81], "r²SCAN's_standard_error": 0.07, "methods'_agreement_beyond_0.05_eV": {"on_each_member's_sign": {"agree": 5, "disagree": 0, "too_close_to_tell": 1}, "on_each_pair's_order": {"agree": 9, "disagree": 3, "too_close_to_tell": 3}}}, "barrier_eV": {"count": 6, "mean": {"r²SCAN": 0.84, "PBEsol": 0.79, "RPBE": 0.82}, "r²SCAN's_range": [0.59, 1.24], "r²SCAN's_standard_error": 0.09, "methods'_agreement_beyond_0.05_eV": {"on_each_member's_sign": {"agree": 6, "disagree": 0}, "on_each_pair's_order": {"agree": 8, "disagree": 3, "too_close_to_tell": 4}}}, "top_over_the_element_eV": {"count": 6, "mean": {"r²SCAN": 1.4, "PBEsol": 1.3, "RPBE": 1.4}, "r²SCAN's_range": [1.09, 1.63], "r²SCAN's_standard_error": 0.09, "methods'_agreement_beyond_0.05_eV": {"on_each_member's_sign": {"agree": 6, "disagree": 0}, "on_each_pair's_order": {"agree": 12, "disagree": 1, "too_close_to_tell": 2}}}}, "voids": [{"cell": 1, "solution_energy_eV": {"r²SCAN": 0.39, "PBEsol": 0.57, "RPBE": 0.34}, "barrier_eV": {"r²SCAN": 1.24, "PBEsol": 1.37, "RPBE": 1.28}, "top_over_the_element_eV": {"r²SCAN": 1.63, "PBEsol": 1.93, "RPBE": 1.62}, "end_over_start_eV": {"r²SCAN": -0.25, "PBEsol": -0.46, "RPBE": -0.08}, "log10_of_the_hop's_rate_per_s": {"100 °C": {"r²SCAN": -3.9, "PBEsol": -5.6, "RPBE": -4.4, "spread": 1.7}, "400 °C": {"r²SCAN": 3.9, "PBEsol": 2.9, "RPBE": 3.5, "spread": 1.0}}, "in_r²SCAN": {"start's_distance_from_the_void_Å": 2.8, "at_the_start": {"neighbours": {"Hf": {"count": 4, "shortest_Å": 2.52, "mean_Å": 2.59}, "N": {"count": 1, "shortest_Å": 1.52, "mean_Å": 1.52}, "Si": {"count": 2, "shortest_Å": 2.04, "mean_Å": 2.07}}, "charge_e": -0.65, "volume_Å³": 12.2, "moment_μB": 0.0, "cell's_moment_μB": 0.5, "atoms_near": "N -0.10 1.51 0.11; Si -1.24 -1.47 0.69; Si 1.36 -1.18 1.07; Hf 0.51 1.54 -1.92; Hf 0.14 -1.96 -1.59; Hf 1.91 1.51 0.91; Hf -1.07 1.58 1.95; N 0.44 -0.33 -3.02; N 0.81 1.42 2.83; N 2.43 1.97 -1.06"}, "host_atoms_displaced_over_1_Å_at_the_start": {"Si": 1}, "rise_in_the_cell's_pressure_on_insertion_GPa": 1.08, "estimated_change_at_a_relaxed_volume_eV": {"solution_energy": -0.04, "barrier": 0.01}, "at_the_top": {"neighbours": {"Hf": {"count": 3, "shortest_Å": 2.35, "mean_Å": 2.61}, "Si": {"count": 2, "shortest_Å": 1.92, "mean_Å": 2.0}}, "charge_e": -1.86, "volume_Å³": 17.2, "moment_μB": 0.0, "atoms_near": "Si 0.37 -0.42 1.84; Si -1.98 -0.36 0.51; Hf -0.97 -1.18 -1.78; Hf 0.66 2.33 1.05; Hf 1.82 -2.12 0.41; N -1.21 2.74 0.31; Hf -0.64 2.49 -1.65; N -0.79 0.70 -2.87; N 0.95 -2.34 -1.75; Si 2.04 -0.95 -2.09; N 1.33 2.88 -0.88; Si -0.55 -2.92 1.68; Si 2.86 0.76 2.04"}, "moving_most_across_the_top": "N, 3.9 Å from the guest", "at_the_end": {"neighbours": {"Hf": {"count": 3, "shortest_Å": 2.48, "mean_Å": 2.56}, "Si": {"count": 3, "shortest_Å": 2.06, "mean_Å": 2.14}}, "charge_e": -1.66, "volume_Å³": 15.2, "moment_μB": 0.0}, "jump_Å": 2.86, "neighbours_left_behind": 5, "other_atoms_that_moved_over_1_Å": ["Si 1.3"], "band": [[0.0, 0.0], [0.4, 0.52], [1.0, 1.22], [1.4, 1.24], [1.5, 1.19], [1.9, 1.08], [2.7, -0.07], [2.9, -0.2], [2.9, -0.25]], "other_bands'_tops_eV": ["1.25", "1.26", "1.29", "1.30", "1.39 (unfinished)"], "moved_with_spin": false, "rise_in_the_cell's_pressure_from_start_to_top_GPa": -0.23}}, {"cell": 1, "solution_energy_eV": {"r²SCAN": 0.81, "PBEsol": 0.62, "RPBE": 0.8}, "barrier_eV": {"r²SCAN": 0.81, "PBEsol": 0.99, "RPBE": 0.75}, "top_over_the_element_eV": {"r²SCAN": 1.62, "PBEsol": 1.62, "RPBE": 1.56}, "end_over_start_eV": {"r²SCAN": 0.75, "PBEsol": 0.91, "RPBE": 0.75}, "log10_of_the_hop's_rate_per_s": {"100 °C": {"r²SCAN": 2.0, "PBEsol": -0.5, "RPBE": 2.7, "spread": 3.2}, "400 °C": {"r²SCAN": 7.1, "PBEsol": 5.7, "RPBE": 7.5, "spread": 1.8}}, "in_r²SCAN": {"start's_distance_from_the_void_Å": 1.7, "at_the_start": {"neighbours": {"Hf": {"count": 3, "shortest_Å": 2.33, "mean_Å": 2.35}, "N": {"count": 2, "shortest_Å": 1.44, "mean_Å": 1.47}}, "charge_e": 1.02, "volume_Å³": 7.0, "moment_μB": 0.0, "atoms_near": "N -0.91 -1.12 0.09; N -0.25 1.35 -0.59; Hf 1.78 1.50 0.10; Hf 0.83 -0.79 2.04; Hf -2.13 0.42 -0.99; N -0.96 -0.05 -2.88; Si 2.58 -0.12 -1.79; N 2.79 -0.04 1.52; Hf 0.68 1.16 -3.09; Hf -0.82 -2.12 -2.74; N 0.82 0.82 3.37; Hf -0.65 3.43 -0.75; N -3.11 1.75 0.41"}, "host_atoms_displaced_over_1_Å_at_the_start": {}, "rise_in_the_cell's_pressure_on_insertion_GPa": 0.26, "estimated_change_at_a_relaxed_volume_eV": {"solution_energy": 0.0, "barrier": -0.06}, "at_the_top": {"neighbours": {"Hf": {"count": 4, "shortest_Å": 2.3, "mean_Å": 2.48}, "N": {"count": 1, "shortest_Å": 1.49, "mean_Å": 1.49}}, "charge_e": -0.39, "volume_Å³": 14.8, "moment_μB": 0.0, "atoms_near": "N -0.05 -0.75 -1.28; Hf 1.85 0.27 1.34; Hf -0.83 1.35 -1.73; Hf -1.86 -1.58 -0.49; Hf -1.13 -0.10 2.55; N 0.71 -1.12 2.60; Hf 1.08 -2.69 -0.98; N -2.78 0.05 -1.55; N -2.46 -1.44 1.53; N 0.90 2.59 -1.78; N -0.63 -3.26 0.24; N -1.24 2.04 2.36; N -2.06 2.75 -0.49"}, "moving_most_across_the_top": "the guest", "at_the_end": {"neighbours": {"Hf": {"count": 4, "shortest_Å": 2.27, "mean_Å": 2.33}, "N": {"count": 1, "shortest_Å": 1.55, "mean_Å": 1.55}}, "charge_e": -0.53, "volume_Å³": 12.9, "moment_μB": 0.0}, "jump_Å": 2.0, "neighbours_left_behind": 2, "other_atoms_that_moved_over_1_Å": [], "band": [[0.0, 0.0], [0.5, 0.37], [0.9, 0.42], [1.3, 0.5], [1.6, 0.8], [1.9, 0.75], [2.0, 0.69]], "other_bands'_tops_eV": ["0.86", "1.18 (unfinished)", "1.29 (unfinished)", "1.57 (unfinished)", "1.59 (unfinished)"], "moved_with_spin": false, "rise_in_the_cell's_pressure_from_start_to_top_GPa": 1.13}}, {"cell": 2, "solution_energy_eV": {"r²SCAN": 0.38, "PBEsol": 0.04, "RPBE": 0.39}, "barrier_eV": {"r²SCAN": 0.71, "PBEsol": 0.87, "RPBE": 0.81}, "top_over_the_element_eV": {"r²SCAN": 1.09, "PBEsol": 0.91, "RPBE": 1.21}, "end_over_start_eV": {"r²SCAN": 0.54, "PBEsol": 0.76, "RPBE": 0.58}, "log10_of_the_hop's_rate_per_s": {"100 °C": {"r²SCAN": 3.3, "PBEsol": 1.2, "RPBE": 1.9, "spread": 2.1}, "400 °C": {"r²SCAN": 7.9, "PBEsol": 6.7, "RPBE": 7.0, "spread": 1.2}}, "in_r²SCAN": {"start's_distance_from_the_void_Å": 2.8, "at_the_start": {"neighbours": {"Hf": {"count": 5, "shortest_Å": 2.46, "mean_Å": 2.59}, "N": {"count": 3, "shortest_Å": 1.52, "mean_Å": 1.54}}, "charge_e": 1.48, "volume_Å³": 6.4, "moment_μB": 0.0, "atoms_near": "N 0.32 -1.34 -0.65; N -0.29 -0.18 1.51; N 1.12 1.06 -0.18; Hf 1.92 -0.15 1.54; Hf -1.44 -1.98 0.68; Hf -1.00 1.88 1.44; Hf 1.90 -0.42 -1.70; Hf -0.16 2.15 -1.73; N 0.77 0.65 -3.10; N -3.23 -0.69 0.19; N -0.99 3.34 -0.19"}, "host_atoms_displaced_over_1_Å_at_the_start": {}, "rise_in_the_cell's_pressure_on_insertion_GPa": 0.21, "estimated_change_at_a_relaxed_volume_eV": {"solution_energy": 0.0, "barrier": 0.0}, "at_the_top": {"neighbours": {"Hf": {"count": 4, "shortest_Å": 2.4, "mean_Å": 2.53}, "N": {"count": 1, "shortest_Å": 1.45, "mean_Å": 1.45}}, "charge_e": 0.11, "volume_Å³": 12.1, "moment_μB": 0.0, "atoms_near": "N 0.82 -1.12 0.43; N 1.35 1.50 0.85; Hf 2.27 -0.13 -0.78; Hf 0.25 2.25 -0.89; Hf -1.04 -1.63 1.67; Hf -2.60 0.06 -0.81; N -0.12 0.01 2.76; N 1.28 0.87 -2.36; Hf 1.97 -0.05 2.32; Hf -0.49 2.03 2.29; N -2.94 -0.49 1.20; N -0.81 -3.19 0.06; N -1.88 0.96 -2.66; Hf 1.21 -3.21 -0.46"}, "moving_most_across_the_top": "the guest", "at_the_end": {"neighbours": {"Hf": {"count": 3, "shortest_Å": 2.47, "mean_Å": 2.53}, "N": {"count": 2, "shortest_Å": 1.5, "mean_Å": 1.58}}, "charge_e": 0.58, "volume_Å³": 11.0, "moment_μB": 0.0}, "jump_Å": 2.03, "neighbours_left_behind": 5, "other_atoms_that_moved_over_1_Å": [], "band": [[0.0, 0.0], [0.1, 0.04], [0.6, 0.52], [1.1, 0.75], [1.6, 0.51], [1.7, 0.45], [2.0, 0.54]], "band's_warnings": ["neb_end_point"], "other_bands'_tops_eV": ["0.75", "0.75", "0.95 (unfinished)", "0.95 (unfinished)", "1.36 (unfinished)", "1.62 (unfinished)"], "moved_with_spin": false, "rise_in_the_cell's_pressure_from_start_to_top_GPa": -0.53}}, {"cell": 2, "solution_energy_eV": {"r²SCAN": 0.46, "PBEsol": 0.5, "RPBE": 0.55}, "barrier_eV": {"r²SCAN": 0.77, "PBEsol": 0.21, "RPBE": 0.55}, "top_over_the_element_eV": {"r²SCAN": 1.23, "PBEsol": 0.71, "RPBE": 1.1}, "end_over_start_eV": {"r²SCAN": 0.14, "PBEsol": -0.38, "RPBE": 0.01}, "log10_of_the_hop's_rate_per_s": {"100 °C": {"r²SCAN": 2.5, "PBEsol": 10.0, "RPBE": 5.5, "spread": 7.5}, "400 °C": {"r²SCAN": 7.4, "PBEsol": 11.6, "RPBE": 9.1, "spread": 4.2}}, "host_settled_by_eV": {"r²SCAN": 0.17}, "in_r²SCAN": {"start's_distance_from_the_void_Å": 3.0, "at_the_start": {"neighbours": {"Hf": {"count": 5, "shortest_Å": 2.27, "mean_Å": 2.43}, "N": {"count": 1, "shortest_Å": 1.59, "mean_Å": 1.59}}, "charge_e": -0.83, "volume_Å³": 16.1, "moment_μB": 0.0, "atoms_near": "N -0.93 -1.25 0.31; Hf -1.29 -0.70 -1.73; Hf 1.52 1.24 -1.36; Hf 1.23 1.20 1.67; Hf -1.82 0.10 1.62; Hf 1.02 -2.29 0.89; N 1.91 -0.74 2.09; N -0.78 2.10 2.06; N 1.27 2.86 -0.01; N 3.24 0.75 0.03; N -0.21 0.18 -3.42"}, "host_atoms_displaced_over_1_Å_at_the_start": {}, "rise_in_the_cell's_pressure_on_insertion_GPa": 0.63, "estimated_change_at_a_relaxed_volume_eV": {"solution_energy": 0.0, "barrier": 0.0}, "at_the_top": {"neighbours": {"Hf": {"count": 5, "shortest_Å": 2.4, "mean_Å": 2.55}, "N": {"count": 2, "shortest_Å": 1.52, "mean_Å": 1.53}}, "charge_e": 0.8, "volume_Å³": 9.1, "moment_μB": 0.0, "atoms_near": "N -0.19 -0.30 1.48; N 1.26 0.87 -0.23; N 1.00 -1.81 -0.24; Hf -0.63 1.79 1.47; Hf -0.22 1.58 -1.86; Hf -1.00 -2.20 0.78; Hf 1.98 -0.62 1.47; Hf 2.20 -0.64 -1.61; N -2.94 -1.02 0.39; Hf -2.78 -0.38 -1.57; N -0.61 3.19 -0.20; N 1.20 0.50 -3.07"}, "moving_most_across_the_top": "the guest", "at_the_end": {"neighbours": {"Hf": {"count": 5, "shortest_Å": 2.43, "mean_Å": 2.57}, "N": {"count": 3, "shortest_Å": 1.51, "mean_Å": 1.54}}, "charge_e": 1.55, "volume_Å³": 5.3, "moment_μB": 0.0, "cell's_moment_μB": 0.6}, "jump_Å": 2.26, "neighbours_left_behind": 3, "other_atoms_that_moved_over_1_Å": [], "band": [[0.0, 0.0], [0.2, 0.38], [0.5, 0.61], [0.6, 0.31], [0.8, 0.52], [1.1, 0.64], [1.6, 0.6], [1.9, 0.7], [2.2, 0.09], [2.3, 0.09]], "other_bands'_tops_eV": ["0.70", "1.25 (unfinished)", "1.26 (unfinished)", "1.33 (unfinished)", "1.68 (unfinished)"], "moved_with_spin": false, "rise_in_the_cell's_pressure_from_start_to_top_GPa": -0.38}}, {"cell": 3, "solution_energy_eV": {"r²SCAN": 0.69, "PBEsol": 0.74, "RPBE": 0.64}, "barrier_eV": {"r²SCAN": 0.59, "PBEsol": 0.38, "RPBE": 0.7}, "top_over_the_element_eV": {"r²SCAN": 1.29, "PBEsol": 1.12, "RPBE": 1.34}, "end_over_start_eV": {"r²SCAN": 0.37, "PBEsol": 0.25, "RPBE": 0.58}, "log10_of_the_hop's_rate_per_s": {"100 °C": {"r²SCAN": 4.9, "PBEsol": 7.8, "RPBE": 3.4, "spread": 4.4}, "400 °C": {"r²SCAN": 8.7, "PBEsol": 10.3, "RPBE": 7.9, "spread": 2.4}}, "in_r²SCAN": {"start's_distance_from_the_void_Å": 1.7, "at_the_start": {"neighbours": {"Hf": {"count": 4, "shortest_Å": 2.44, "mean_Å": 2.76}, "N": {"count": 1, "shortest_Å": 1.44, "mean_Å": 1.44}, "Si": {"count": 1, "shortest_Å": 2.09, "mean_Å": 2.09}}, "charge_e": -0.02, "volume_Å³": 12.0, "moment_μB": 0.0, "atoms_near": "N -0.40 -1.04 -0.90; Si 2.04 -0.39 -0.28; Hf -0.61 2.00 1.27; Hf 0.48 -2.71 0.22; Hf 1.45 -0.39 2.39; Si -1.76 2.01 -1.31; N 0.19 -2.11 2.10; Hf 1.12 2.35 -1.52; Hf 0.94 -1.46 -2.63; N 1.10 1.68 2.54; N -2.26 0.65 -2.29; N 0.78 0.84 -3.10; Hf -2.08 -1.75 -1.88; N 0.67 3.41 0.36; N -1.69 -3.14 -0.26"}, "host_atoms_displaced_over_1_Å_at_the_start": {"Si": 1}, "rise_in_the_cell's_pressure_on_insertion_GPa": 0.73, "estimated_change_at_a_relaxed_volume_eV": {"solution_energy": -0.01, "barrier": 0.01}, "at_the_top": {"neighbours": {"Hf": {"count": 3, "shortest_Å": 2.51, "mean_Å": 2.54}, "N": {"count": 2, "shortest_Å": 1.47, "mean_Å": 1.72}, "Si": {"count": 1, "shortest_Å": 2.2, "mean_Å": 2.2}}, "charge_e": 0.35, "volume_Å³": 10.1, "moment_μB": 0.0, "cell's_moment_μB": 0.8, "atoms_near": "N -0.24 -0.66 -1.30; N 0.11 -1.41 1.36; Si 2.09 0.13 -0.67; Hf 1.55 0.10 1.97; Hf 0.68 -2.42 -0.39; Hf -0.49 2.38 0.82; N -1.56 -2.77 -0.73; N 1.21 2.17 2.15; Hf -1.93 -1.34 -2.31; Hf 1.05 -0.95 -3.05; Si -1.65 2.39 -1.76; N -3.25 -0.25 1.21"}, "moving_most_across_the_top": "the guest", "at_the_end": {"neighbours": {"Hf": {"count": 6, "shortest_Å": 2.44, "mean_Å": 2.66}, "N": {"count": 1, "shortest_Å": 1.48, "mean_Å": 1.48}}, "charge_e": -0.32, "volume_Å³": 13.4, "moment_μB": 0.0}, "jump_Å": 2.46, "neighbours_left_behind": 3, "other_atoms_that_moved_over_1_Å": [], "band": [[0.0, 0.0], [0.6, 0.6], [1.1, 0.34], [1.2, 0.31], [1.3, 0.43], [1.8, 0.26], [1.9, 0.24], [1.9, 0.21], [1.8, 0.25], [2.0, 0.5], [2.5, 0.34]], "band's_warnings": ["neb_end_point"], "other_bands'_tops_eV": ["1.06", "1.44 (unfinished)", "1.53 (unfinished)", "1.71 (unfinished)"], "moved_with_spin": false, "rise_in_the_cell's_pressure_from_start_to_top_GPa": -0.89}}, {"cell": 3, "solution_energy_eV": {"r²SCAN": 0.65, "PBEsol": 0.57, "RPBE": 0.7}, "barrier_eV": {"r²SCAN": 0.91, "PBEsol": 0.95, "RPBE": 0.85}, "top_over_the_element_eV": {"r²SCAN": 1.55, "PBEsol": 1.52, "RPBE": 1.55}, "end_over_start_eV": {"r²SCAN": 0.44, "PBEsol": 0.37, "RPBE": 0.3}, "log10_of_the_hop's_rate_per_s": {"100 °C": {"r²SCAN": 0.6, "PBEsol": 0.1, "RPBE": 1.4, "spread": 1.3}, "400 °C": {"r²SCAN": 6.4, "PBEsol": 6.0, "RPBE": 6.8, "spread": 0.8}}, "host_settled_by_eV": {"r²SCAN": 0.12}, "in_r²SCAN": {"start's_distance_from_the_void_Å": 1.7, "at_the_start": {"neighbours": {"Hf": {"count": 3, "shortest_Å": 2.32, "mean_Å": 2.48}, "N": {"count": 1, "shortest_Å": 1.46, "mean_Å": 1.46}, "Si": {"count": 1, "shortest_Å": 2.07, "mean_Å": 2.07}}, "charge_e": -0.31, "volume_Å³": 12.1, "moment_μB": 0.0, "atoms_near": "N 0.58 -1.18 0.63; Si 1.32 1.59 -0.05; Hf -1.23 1.41 -1.37; Hf -0.34 -0.33 2.52; Hf 1.47 -0.12 -2.10; Si 2.28 -1.63 0.53; N -0.35 0.44 -3.04; Hf -0.93 2.54 1.60; Si -2.84 0.51 1.49; N -2.79 1.75 0.22; Hf -0.29 -3.24 0.70; N 2.89 -1.50 -1.07; N -3.00 0.00 -1.93"}, "host_atoms_displaced_over_1_Å_at_the_start": {}, "rise_in_the_cell's_pressure_on_insertion_GPa": 0.33, "estimated_change_at_a_relaxed_volume_eV": {"solution_energy": -0.01, "barrier": -0.01}, "at_the_top": {"neighbours": {"Hf": {"count": 4, "shortest_Å": 2.29, "mean_Å": 2.45}, "Si": {"count": 1, "shortest_Å": 1.97, "mean_Å": 1.97}}, "charge_e": -1.77, "volume_Å³": 15.6, "moment_μB": 0.0, "atoms_near": "Si 1.67 0.85 -0.63; Hf -0.98 0.72 -1.93; Hf 0.08 -1.19 2.00; Hf -0.74 1.87 1.17; Si -2.26 -0.39 0.71; N 1.08 -2.26 -0.31; N -2.53 1.00 -0.36; Hf 1.42 -1.33 -2.10; N -0.59 2.93 -1.21; N -0.04 -0.49 -3.44; N 1.01 2.96 1.58"}, "moving_most_across_the_top": "N, 2.5 Å from the guest", "at_the_end": {"neighbours": {"Hf": {"count": 4, "shortest_Å": 2.25, "mean_Å": 2.42}, "N": {"count": 1, "shortest_Å": 1.55, "mean_Å": 1.55}, "Si": {"count": 2, "shortest_Å": 1.94, "mean_Å": 2.1}}, "charge_e": -0.98, "volume_Å³": 11.0, "moment_μB": 0.0}, "jump_Å": 2.83, "neighbours_left_behind": 3, "other_atoms_that_moved_over_1_Å": [], "band": [[0.0, 0.0], [0.5, 0.17], [1.1, 0.98], [1.3, 0.76], [1.3, 0.56], [1.5, 0.71], [2.2, 0.96], [2.7, 0.45], [2.7, 0.56], [2.7, 0.6], [2.8, 0.43]], "other_bands'_tops_eV": ["1.29", "1.56", "1.61", "1.56 (unfinished)", "1.57 (unfinished)", "1.78 (unfinished)"], "moved_with_spin": false, "rise_in_the_cell's_pressure_from_start_to_top_GPa": 0.16}}], "run_times": ["a search for paths on the learned potential PET-MAD-S 1.6 (113 atoms): 2,979 s on 16 vCPUs (Intel Xeon).", "r²SCAN relaxations and elastic bands in our DFT code, for a guest in a void, 15 runs (113 atoms): 62 to 119 s each on one H100.", "searches for saddles and their ends with a learned potential, and not DFT, 6 runs (113 atoms): 117 to 210 s each on one shared H100.", "searches for lower electronic states, and single points in r²SCAN, PBEsol and RPBE, in our DFT code, 11 runs (112 to 113 atoms): 39 to 129 s each on one H100.", "a search for paths on the learned potential PET-MAD-S 1.6, 3 runs (113 atoms): 2,283 to 2,792 s each on 4 vCPUs (AMD EPYC).", "r²SCAN relaxation of an element's crystal in our DFT code (12 atoms): 8 s on 8 vCPUs (AMD EPYC).", "PBEsol relaxation of an element's crystal in our DFT code (12 atoms): 7 s on 8 vCPUs (AMD EPYC).", "RPBE relaxation of an element's crystal in our DFT code (12 atoms): 7 s on 8 vCPUs (AMD EPYC)."]}